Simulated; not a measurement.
{"formula": "Cs2AgAmCl6", "space_group": "Fm-3m", "property": "band gap", "method": {"name": "HSE06, without phonons or spin–orbit coupling", "program": "our DFT code", "known_error": "We have no test on such magnets, and in our tests on four magnetic dioxides of actinides HSE06 missed the measured gap by 0.3 eV on average."}, "notes": ["Whether the gap is direct is judged in the zone of the magnetic cell, which is twice as large as the crystal's primitive cell and folds its bands.", "With americium this gap may depend on the code: in our one test, of its diiodide, VASP's was 0.4 eV narrower than our DFT code's.", "Spin–orbit coupling, which is left out, splits a partly filled f shell, and may change this gap markedly.", "The remaining notes are on the crystal's structure and ground state.", "Nearly all the compounds of Am from which the hull is built are copies of like elements' compounds, so a missing competing phase is likelier than usual.", "A partly filled 5f shell has several states in r²SCAN, and a calculation can end in one that is up to 0.1 eV per atom above the lowest, with another gap and another ranking of the magnetic orders. In our tests against measurement, r²SCAN bound trivalent americium too weakly, by about 0.8 eV for each Am atom, and tetravalent by 0.4. So it can make americium divalent where it really isn't.", "The ground state's moments on americium are the spins alone, without the orbital moments that spin–orbit coupling brings. In trivalent americium, the usual kind, the orbital moment cancels the spin, so americium may really have no moment.", "r²SCAN puts the filled 5f levels of americium too high and the empty ones too low, so the real gap may be much wider than r²SCAN's, as it was by 1.5 to 2 eV in our tests of three dioxides.", "r²SCAN+rVV10 can choose the wrong magnetic order, or give one to a crystal that really has none."], "caution": "The crystal's structure or ground state is in some doubt; see the notes after the results.", "structure": {"cell": {"a": 10.739}, "sites": [["Cs", "8c", 0.25, 0.25, 0.25], ["Ag", "4a", 0, 0, 0], ["Am", "4b", 0.5, 0.5, 0.5], ["Cl", "24e", 0.2498, 0, 0]], "relaxed_in": "r²SCAN+rVV10", "starting_structure": "a guess, made by putting other elements into another crystal's structure, with its cell estimated from like compounds, by learned potentials and a fit to DFT's volumes"}, "values": {"band_gap_eV": 2.45, "gap_type": "indirect, but nearly direct", "least_direct_gap_eV": 2.47, "band_gap_with_spin_orbit_eV": null}, "ground_state": {"method": "r²SCAN+rVV10", "program": "our DFT code", "energy_above_hull_meV_per_atom": 2, "band_gap_eV": 0.42, "band_gap_with_spin_orbit_eV": 0.37, "magnetic_order": "antiferromagnetic", "kind_of_order_is_decided_in_this_method": false}, "notes_on_the_results": {"notes": ["HSE06 with spin–orbit coupling isn't set up here for magnets. The change that the coupling makes in r²SCAN+rVV10 would leave a gap of 2.41 eV, but what it does to this partly filled shell there needn't hold in HSE06.", "The remaining notes are on the crystal's structure and ground state.", "The magnetic order is undecided, since the lowest states are too close to rank with confidence. The spins lie 7.6 Å or more apart and hardly couple, so they would be paramagnetic at all but the lowest temperatures.", "A distortion to a lower symmetry strains the crystal by up to 1.0% and shifts atoms by up to 0.03 Å, which is averaged out in the structure that is given."]}, "run_times": {"this_property": ["Our DFT code, HSE06 single point with band energies (20 atoms, 15 k-points, bands at 6 k-points, spin-polarised): 19 min on 16 vCPUs (Intel Xeon).", "Our DFT code, HSE06 single point with band energies (20 atoms, 15 k-points, bands at 6 k-points, spin-polarised): 8.8 min on 32 vCPUs (Intel Xeon).", "Our DFT code, PBEsol+U single point, 2 runs (20 atoms, 4 k-points, spin-polarised): 23 to 30 s each on 4 vCPUs (Intel Xeon).", "Our DFT code, PBEsol+U search for the lowest filling of the orbitals (20 atoms, 4 k-points, spin-polarised, light settings): 2.0 min on 4 vCPUs (Intel Xeon).", "Together these used 9.9 vCPU-hours."]}}